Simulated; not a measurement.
{"formula": "CuC10N4H4S4Cl2", "space_group": "P-1", "property": "infrared spectrum", "method": {"name": "PBEsol+U (U = 7 eV on Cu), from the harmonic vibrations at Γ and the Born charges", "program": "dft", "known_error": "In our tests of r²SCAN on 200 measured infrared and Raman lines of 41 crystals, half of the frequencies were within 1.6% and nine in ten within 7%, soft ones worst, but no intensity was compared with a measurement; none of those tests was on a magnet or was in PBEsol+U."}, "notes": ["By symmetry, the optical modes are 36Ag, seen in Raman spectra alone; and 36Au, seen in infrared spectra alone.", "Only a few kinds of bond are examined in naming a mode's motion, so it may also stretch others.", "The lines are at their harmonic, transverse frequencies. Stability away from Γ wasn't calculated. Intensities are areas, averaged over directions and for a mole of the formula as it's written. A relative one has the largest as 100, and is null where symmetry forbids the line. Only the main shares of the kinetic energy are given.", "The remaining notes are on the crystal's structure and ground state.", "r²SCAN binds monovalent Cu in halides too weakly against divalent Cu and the metal, by 0.3 to 0.5 eV for each Cu atom in our tests against measurement. So it makes the real CuCl, CuBr and CuI unstable, and halides with less Cu too stable.", "Without a U, the gap in r²SCAN+rVV10 of a compound with moments on an open d shell can be several times too narrow.", "r²SCAN+rVV10 can choose the wrong magnetic order, or give one to a crystal that really has none."], "caution": "Some of these results are doubtful; see the notes after them.", "structure": {"cell": {"a": 3.807, "b": 7.917, "c": 11.31, "alpha": 99.29, "beta": 97.78, "gamma": 91.88}, "sites": [["Cu", "1a", 0, 0, 0], ["C", "2i", 0.0601, 0.6605, 0.8576], ["C", "2i", 0.0787, 0.5326, 0.7607], ["C", "2i", 0.1336, 0.1565, 0.2717], ["C", "2i", 0.134, 0.2943, 0.3696], ["C", "2i", 0.4076, 0.0471, 0.4629], ["N", "2i", 0.0192, 0.4448, 0.3539], ["N", "2i", 0.0389, 0.1811, 0.1582], ["H", "2i", 0.1278, 0.6405, 0.9499], ["H", "2i", 0.1708, 0.4082, 0.7751], ["S", "2i", 0.2534, 0.9613, 0.3112], ["S", "2i", 0.2956, 0.2557, 0.5138], ["Cl", "2i", 0.3448, 0.1716, 0.9205]], "relaxed_in": "r²SCAN+rVV10", "starting_structure": "a measured one from the Crystallography Open Database"}, "values": {"infrared_active_lines": 36, "strongest_line_cm-1": null}, "ground_state": {"method": "r²SCAN+rVV10", "program": "dft", "energy_above_hull_meV_per_atom": 293, "magnetic_order": "antiferromagnetic"}, "notes_on_the_results": {"notes": ["In r²SCAN+rVV10 the gap is under 0.3 eV, so the crystal was relaxed again in PBEsol+U, with a U of 7 eV on Cu. These results are for that crystal, and the structure that is given is the one from which it began. The new cell is 6.1% larger, and its gap on the k-mesh is 0.13 eV. In PBEsol+U the least direct gap is only 0.14 eV, under our limit of 0.3 eV, below which the response to a field may not be converged. So the spectrum's numbers are only as calculated, and none but the number of lines counts as a value.", "The Born charges, as means over directions and each element's atoms, are 1.07 for Cu, 0.09 for C, −0.21 for N, 0.19 for H, −0.02 for S and −0.89 for Cl. A line's dipole needn't follow from the mean Born charges, since their principal values run from 0.65 to 1.86 for Cu, from −0.96 to 1.78 for C, from −1.03 to 0.66 for N, from −1.23 to 0.91 for S and from −1.40 to −0.22 for Cl.", "The polar mode at 54 cm⁻¹ is so soft that it would need more k-points than we allow."]}, "run_times": {"this_property": ["PBEsol+U single point, 3 runs (50 atoms, spin-polarised): from 10 s (18 k-points) to 24 s (96 k-points) on 16 vCPUs (AMD EPYC), summing to 46 s.", "PBEsol+U search for the lowest filling of the orbitals (50 atoms, 4 k-points, spin-polarised, light settings): 34 s on 4 vCPUs (Intel Xeon).", "PBEsol+U relaxation, 3 runs (50 atoms, spin-polarised): from 25 s (60 k-points, 2 steps) to 2.0 min (32 k-points, 13 steps) on 16 vCPUs, summing to 2.9 min.", "PBEsol+U single point with band energies, 2 runs (50 atoms, 60 k-points, spin-polarised): 35 s (bands at 44 k-points) and 60 s (bands at 145 k-points) on 16 vCPUs (AMD EPYC).", "PBEsol+U DFPT Γ-point phonons, permittivity and Born charges with their ground state (50 atoms, 60 k-points, 100-point k-mesh for the density and further k-points of its own for the field's response, spin-polarised): 17 min on 32 vCPUs (Intel Xeon).", "Together these used 10 vCPU-hours."]}}